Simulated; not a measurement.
{"formula": "Tl3Sm2TbS6", "space_group": "C2/m", "property": "band gap", "method": {"name": "HSE06, without phonons or spin–orbit coupling, but for the values that name the coupling", "program": "our DFT code", "known_error": "In our tests on six semiconductors with 4f electrons in the core, HSE06's gap was narrower than the measured one, mostly an edge of absorption, by 0.35 eV on average and by up to 0.6."}, "notes": ["Real 4f levels can lie within the gap, and absorb light below it.", "Coordinates of k are in the reciprocal axes of the conventional cell.", "The remaining notes are on the crystal's structure and ground state.", "Sm and Tb are calculated as trivalent, with their 4f electrons held in the core, so those moments and levels are left out. Their PAW files are pslibrary's, regenerated with an added f projector that was set by agreement with VASP.", "Sm's empty 4f level may really lie below the conduction band, and narrow the gap.", "The ground state's values with spin–orbit coupling are our DFT code's without it, plus the changes that VASP finds in r²SCAN, since our DFT code can't add it with our PAW files that hold 4f electrons in the core."], "values": {"band_gap_eV": 2.21, "gap_type": "indirect", "valence_top_at": "zone-boundary point k = (0, 0, 0.5)", "conduction_bottom_at": "zone-boundary point k = (0.5, 0.5, −0.5)", "least_direct_gap_eV": 2.66, "least_direct_gap_at": "zone-boundary point k = (0, 0, 0.5)", "band_gap_with_spin_orbit_eV": 2.2, "least_direct_gap_with_spin_orbit_eV": 2.47}, "structure": {"cell": {"a": 7.026, "b": 12.17, "c": 7.806, "beta": 107.46}, "sites": [["Tl", "2a", 0, 0, 0], ["Tl", "4g", 0, 0.3327, 0], ["Sm", "4h", 0, 0.1667, 0.5], ["Tb", "2d", 0, 0.5, 0.5], ["S", "4i", 0.2392, 0, 0.704], ["S", "8j", 0.2322, 0.3356, 0.703]], "relaxed_in": "r²SCAN+rVV10", "starting_structure": "a calculated one from the Alexandria database"}, "ground_state": {"method": "r²SCAN+rVV10", "program": "our DFT code", "energy_above_hull_meV_per_atom": 1, "band_gap_eV": 1.79, "band_gap_with_spin_orbit_eV": 1.78, "magnetic_order_without_4f_moments": "none"}, "notes_on_the_results": {"notes": ["The gap with spin–orbit coupling is HSE06's, less the 0.01 eV that the coupling takes from the gap in VASP's r²SCAN on this structure. That is only an estimate. The least direct gap with it is estimated in the same way. The coupling can't be added in our DFT code, since our PAW files with 4f electrons in the core are only scalar-relativistic."]}, "run_times": {"this_property": ["Our DFT code, HSE06 single point with band energies (12 atoms, 30 k-points, bands at 6 k-points): 92 s on 16 vCPUs (AMD EPYC)."]}}